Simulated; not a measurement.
{"formula": "Y6SbO12", "space_group": "R-3", "property": "orbital make-up of the electronic states", "method": {"name": "r²SCAN, with Löwdin's projections of the states", "program": "our DFT code", "known_error": "In our tests on 61 crystals, our DFT code and VASP agreed within 0.05 eV on a centre and 1 point on a share nine times in ten, but another choice of orbitals often changes a share by 10 to 60% of itself, and typically moves a centre by 0.1 eV, or by 0.3 for an early metal's d and 0.7 for a metal's p."}, "notes": ["Our DFT code projects the states on free atoms' orbitals, made orthogonal by Löwdin's method, and our own script averages over energy, so counts and shares are approximate.", "A shell's centre is the mean energy of the middle 80% of its filled states, over all its element's atoms, and its marks are the means around their 10% and 90% points. Its count includes its share of the bonds, so a formally empty shell has one too.", "What a shell has below the lowest energy that is counted, as in the 2s bands of N, O and F, is left out, so its count can be short.", "Energies are from the Fermi level, and states are counted down to −12 eV, or −17 for Sb 5s. A shell may have gaps between its marks, so its centre is a mean and needn't be a level. Weight in a distant band can pull a mark far out, and the centre too.", "Densities of states are of both spins, and are converged to about 5%, except beside narrow peaks and in dips. Those at the Fermi level are averaged over about 0.1 eV, so beside a steep edge they take in its tail.", "The rest of the states lies in shells that aren't named, such as most elements' outer s, or in no orbital, as between the atoms. Most metals' empty p shells aren't projected on, so their neighbours' counts and shares take in part of that weight.", "The d shell of Y is wide enough to take in part of the neighbours' states, so its weight in the filled states and at the Fermi level can be too high.", "These states are calculated without spin–orbit coupling, which would split Sb 5p.", "The remaining notes are on the crystal's structure and ground state.", "Without a U, r²SCAN can turn an insulating oxide or halide with moments into a metal.", "r²SCAN can give a metal moments that are too large, or that the real one lacks, and can choose the wrong order."], "values": {"filled_shells": {"Y 4d": {"electrons_per_atom": 1.2, "centre_eV": -2.25, "lower_mark_eV": -3.6, "upper_mark_eV": -1.0}, "Sb 5s": {"electrons_per_atom": 0.7, "centre_eV": -7.29, "lower_mark_eV": -7.4, "upper_mark_eV": -6.6}, "Sb 5p": {"electrons_per_atom": 1.1, "centre_eV": -4.18, "lower_mark_eV": -4.5, "upper_mark_eV": -3.1}, "O 2p": {"electrons_per_atom": 4.9, "centre_eV": -1.73, "lower_mark_eV": -3.5, "upper_mark_eV": -0.5}}, "states_at_the_fermi_level_per_eV_per_atom": 0.43, "mean_states_per_eV_per_atom_in_ranges_from_the_fermi_level": {"−1.5 to 0 eV": 1.0, "−0.3 to 0 eV": 0.23, "0 to 0.3 eV": 0.19, "0 to 1.5 eV": 0.037}, "shares_at_the_fermi_level_percent": {"O 2p": 94, "Y 4d": 3, "the rest": 3}, "states_at_the_fermi_level_per_eV_per_atom_of_its_element": {"Y 4d": 0.042, "Sb 5s": 0.001, "Sb 5p": 0.004, "O 2p": 0.65}}, "structure": {"cell": {"a": 9.8, "c": 9.296}, "sites": [["Y", "18f", 0.0485, 0.259, 0.6501], ["Sb", "3a", 0, 0, 0], ["O", "18f", 0.0359, 0.2234, 0.4009], ["O", "18f", 0.0418, 0.1926, 0.8895]], "relaxed_in": "r²SCAN", "starting_structure": "a calculated one from the Alexandria database"}, "ground_state": {"method": "r²SCAN", "program": "our DFT code", "energy_above_hull_meV_per_atom": 27, "magnetic_order": "ferromagnetic"}, "notes_on_the_results": {"notes": ["Within 1.5 eV of the Fermi level the density of states, per eV and atom and averaged over about 0.1 eV, is highest (1.31) at −0.80 eV. Within 1.5 eV of the Fermi level it is lowest (0.000) at the upper end of that range.", "The remaining notes are on the crystal's structure and ground state.", "The ground state's Fermi level lies about 0.1 eV below a gap of about 4.3 eV, with 1 hole between them for every 19 atoms."]}, "run_times": {"this_property": ["Our DFT code, r²SCAN single point with density of states (19 atoms, 6×6×6 k-mesh, 11×11×11 k-mesh for the density of states, spin-polarised): 85 s on 16 vCPUs (AMD EPYC)."]}}